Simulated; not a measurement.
{"material": "amorphous MgO on SiGe", "family": "amorphous insulators on silicon, germanium and other cubic channels", "design": {"channel": "SiGe", "host": "Mg", "guest": null, "share": 0.3, "nitrogen": 0}, "what": "band alignment of amorphous MgO and SiGe(001), as the mean of 10 stacks", "method": "A stack is periodic, with two abrupt interfaces on SiGe(001), and has no native oxide, interlayer, hydrogen or fixed charge. The insulator has just enough extra anions to take the electrons of the faces' cut bonds. The channel is an unstrained, ordered cell of eight atoms, and not a random alloy. The insulator was melted and quenched between the faces by the learned potential PET-MAD, with every mass set to 25 u, under restraints that keep the channel whole, its back bonds free of anions, the anions apart and the film unpolarised. Then r²SCAN relaxed it for up to about eight steps at one k-point, with the channel's inner planes held, and lined up the two sides by the potentials at their atoms. The insulator's edges are medians over 6 cells of the glass alone, which PET-MAD quenched and r²SCAN relaxed. They are from PBE0 with 1/ε∞ of exact exchange, in one snapshot of PET-MAD's zero-point and 300 K vibrations. The channel's edges are HSE06's at r²SCAN's lattice, with the valence edge raised as spin–orbit coupling raises r²SCAN's. The code is our DFT code, but for the channel's lattice and spin–orbit shift and the glass's ε∞, which are VASP's. The optical permittivity is from r²SCAN in VASP.", "check_against_measurements": {"summary": "This method failed its check, against internal photoemission from one group on 12 channels and photoemission from seven groups on silicon. Between channels, a change in the insulator's conduction edge over the channel's valence edge was 0.68 eV off (root mean square), where 0.5 was allowed and predicting no change gives 0.70. A change of insulator was 0.69 eV off for electrons, against 0.64, and 0.87 for holes, against 0.92. Without silica, both were about twice as far off as predicting no change. Against internal photoemission, the conduction edges of insulators other than silica lay 0.5 eV too low on silicon, on average, and 0.5 eV too high on germanium. Barriers for holes were 0.7 eV too high on average, and Al₂O₃'s and HfO₂'s on silicon 0.9 to 2.3 eV too high. Nine of the alloy channels weren't compared, SiGe among them. The channel's gap, which the barrier for electrons subtracts, is unchecked, as are the density, the permittivity and the bonds.", "properties": {}}, "caveats": ["The potential feels no long-range field, and it sets where the ions near the interface end up, and so the interface's dipole. Melting eight pairs again in r²SCAN moved their mean barriers by up to 0.7 eV, and the standard errors leave that out.", "A stack has a gap if r²SCAN gives it over 0.3 eV at its one k-point. The others are averaged in, and the mean is unsound if they are the majority.", "By our own rule, a cell is partly crystallised if its cations' strongest Bragg peak is over half a perfect crystal's. Glassy ones have 0.15 to 0.4 of it, and some lie between.", "The hybrid's gaps of these glasses can miss those of real films by about 2 eV either way. Silica's is 9.9 eV against a measured 8.9 (Afanas'ev and Stesmans, 2000)."], "percent_of_stacks_with_a_gap": 90.0, "channel_gap_ev": 0.881, "values": {"electron_barrier_ev": 1.804, "hole_barrier_ev": 2.976, "insulator_gap_ev": 5.66, "density_g_cm3": 2.906, "optical_permittivity": 2.899}, "standard_errors_of_sampling": {"electron_barrier_ev": 0.166, "hole_barrier_ev": 0.161, "insulator_gap_ev": 0.04, "density_g_cm3": 0.02, "optical_permittivity": 0.012}, "standard_deviation_between_stacks_ev": 0.495, "with_the_glass_edges_from": {"r2scan": {"electron_barrier_ev": 1.205, "hole_barrier_ev": 1.289}, "hse06": {"electron_barrier_ev": 1.332, "hole_barrier_ev": 2.102}, "dielectric_dependent_pbe0_at_rest": {"electron_barrier_ev": 1.923, "hole_barrier_ev": 3.143}}, "partly_crystallised_but_counted_with_the_rest": {"stacks": "0 of 10", "cells_of_the_glass": "0 of 6"}, "definitions": "The barrier for holes is the channel's valence edge less the insulator's, and that for electrons is the insulator's conduction edge less the channel's. By our own rule, the glass's valence edge passes over one filled level for every 20 anions, which in oxides usually puts it 0.2 to 0.7 eV under the highest, and with nitrogen can put it further. Its conduction edge passes over up to as many empty levels that are spread over fewer than ten atoms.", "run_times": ["r²SCAN and HSE06 on the channel's crystal in our DFT code (8 atoms): 40 s on 16 vCPUs (AMD EPYC).", "melt, quench and vibrations of the glass with PET-MAD, 6 runs (132 atoms): 2,167 to 2,276 s each on 4 vCPUs (AMD EPYC).", "r²SCAN relaxation of the glass in our DFT code, 6 runs (132 atoms): 111 to 925 s each on 16 vCPUs (AMD EPYC, Intel Xeon).", "levels of the glass in our DFT code, once with HSE06 and twice with dielectric-dependent PBE0, 6 runs (132 atoms): 323 to 548 s each on 16 vCPUs (AMD EPYC).", "melt and quench of the insulator on the channel with PET-MAD, 10 runs (256 atoms): 712 to 1,393 s each on 16 vCPUs (AMD EPYC, Intel Xeon).", "r²SCAN relaxation of the stack in our DFT code, 10 runs (256 atoms): 163 to 474 s each on 16 vCPUs (AMD EPYC, Intel Xeon)."]}